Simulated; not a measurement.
{"formula": "Bi6SeO12", "space_group": "R-3", "property": "shifts of the vibrations at Γ with pressure", "method": {"name": "harmonic modes at Γ, from force constants by perturbation theory in r²SCAN, in cells with 2% less and more volume, with the shape and atoms relaxed", "program": "The DFT code, with our own scripts for the modes and their slopes", "known_error": "In our tests on 14 insulators without moments, half of 62 measured slopes, all under 10 cm⁻¹ per GPa, were met within 0.4, and nine in ten within 1.1."}, "notes": ["A Grüneisen parameter is −d ln ν/d ln V, and a slope is that times the frequency over the bulk modulus, both at zero pressure and 0 K.", "In our tests, two codes' Grüneisen parameters differed by up to 0.15 for lines above 170 cm⁻¹, and mostly by up to 0.4 for those from 90 to 150, and none under 90 was compared. For a line near 90 cm⁻¹ that pressure softens fast, they were −5.9 and −4.4.", "Polar modes are taken at their transverse frequencies.", "The vibrations are calculated without spin–orbit coupling, which can shift them with such heavy atoms.", "The remaining notes are on the crystal's structure and ground state.", "With spin–orbit coupling a gap in r²SCAN is usually too narrow, so it needn't be nearer the real one than the gap without."], "values": {"highest_mode_slope_cm-1_per_GPa": 0.4, "highest_mode_gruneisen_parameter": 0.04, "least_gruneisen_parameter_of_modes_from_50_cm-1": -1.39, "modes": [{"frequency_cm-1": 69, "symmetry": "Ag", "allowed_in": "Raman", "gruneisen_parameter": 1.5, "slope_cm-1_per_GPa": 1.4, "kinetic_energy_and_motion": "Bi 97%"}, {"frequency_cm-1": 69, "symmetry": "Eg", "allowed_in": "Raman", "gruneisen_parameter": 0.7, "slope_cm-1_per_GPa": 0.7, "kinetic_energy_and_motion": "Bi 94%"}, {"frequency_cm-1": 77, "symmetry": "Eu", "allowed_in": "infrared", "gruneisen_parameter": 1.8, "slope_cm-1_per_GPa": 1.9, "kinetic_energy_and_motion": "Bi 79%"}, {"frequency_cm-1": 80, "symmetry": "Au", "allowed_in": "infrared", "gruneisen_parameter": 1.1, "slope_cm-1_per_GPa": 1.2, "kinetic_energy_and_motion": "Bi 98%"}, {"frequency_cm-1": 89, "symmetry": "Ag", "allowed_in": "Raman", "gruneisen_parameter": -0.2, "slope_cm-1_per_GPa": -0.3, "kinetic_energy_and_motion": "Bi 97%"}, {"frequency_cm-1": 92, "symmetry": "Eg", "allowed_in": "Raman", "gruneisen_parameter": 1.6, "slope_cm-1_per_GPa": 2.1, "kinetic_energy_and_motion": "Bi 96%"}, {"frequency_cm-1": 108, "symmetry": "Eu", "allowed_in": "infrared", "gruneisen_parameter": 0.6, "slope_cm-1_per_GPa": 0.9, "kinetic_energy_and_motion": "O 56%, Bi 29%, Se 15%; shifts SeO₆ groups"}, {"frequency_cm-1": 125, "symmetry": "Ag", "allowed_in": "Raman", "gruneisen_parameter": 1.3, "slope_cm-1_per_GPa": 2.2, "kinetic_energy_and_motion": "O 97%; turns SeO₆ groups"}, {"frequency_cm-1": 126, "symmetry": "Au", "allowed_in": "infrared", "gruneisen_parameter": 0.6, "slope_cm-1_per_GPa": 1.0, "kinetic_energy_and_motion": "O 51%, Bi 47%"}, {"frequency_cm-1": 136, "symmetry": "Eu", "allowed_in": "infrared", "gruneisen_parameter": 1.0, "slope_cm-1_per_GPa": 1.8, "kinetic_energy_and_motion": "Bi 93%"}, {"frequency_cm-1": 140, "symmetry": "Eg", "allowed_in": "Raman", "gruneisen_parameter": 2.4, "slope_cm-1_per_GPa": 4.6, "kinetic_energy_and_motion": "Bi 84%, O 16%"}, {"frequency_cm-1": 154, "symmetry": "Ag", "allowed_in": "Raman", "gruneisen_parameter": 0.5, "slope_cm-1_per_GPa": 1.0, "kinetic_energy_and_motion": "Bi 97%"}, {"frequency_cm-1": 159, "symmetry": "Au", "allowed_in": "infrared", "gruneisen_parameter": 0.0, "slope_cm-1_per_GPa": 0.1, "kinetic_energy_and_motion": "Bi 57%, O 42%"}, {"frequency_cm-1": 191, "symmetry": "Eg", "allowed_in": "Raman", "gruneisen_parameter": 0.08, "slope_cm-1_per_GPa": 0.2, "kinetic_energy_and_motion": "O 94%; turns SeO₆ groups"}, {"frequency_cm-1": 210, "symmetry": "Au", "allowed_in": "infrared", "gruneisen_parameter": -1.39, "slope_cm-1_per_GPa": -4.0, "kinetic_energy_and_motion": "O 57%, Se 32%; shifts SeO₆ groups"}, {"frequency_cm-1": 218, "symmetry": "Eg", "allowed_in": "Raman", "gruneisen_parameter": 0.63, "slope_cm-1_per_GPa": 1.9, "kinetic_energy_and_motion": "O 89%"}, {"frequency_cm-1": 242, "symmetry": "Eu", "allowed_in": "infrared", "gruneisen_parameter": -0.16, "slope_cm-1_per_GPa": -0.5, "kinetic_energy_and_motion": "O 91%"}, {"frequency_cm-1": 247, "symmetry": "Au", "allowed_in": "infrared", "gruneisen_parameter": -0.11, "slope_cm-1_per_GPa": -0.4, "kinetic_energy_and_motion": "O 98%; bends SeO₆ groups"}, {"frequency_cm-1": 271, "symmetry": "Eg", "allowed_in": "Raman", "gruneisen_parameter": -0.31, "slope_cm-1_per_GPa": -1.2, "kinetic_energy_and_motion": "O 92%; stretches Bi–O"}, {"frequency_cm-1": 282, "symmetry": "Eu", "allowed_in": "infrared", "gruneisen_parameter": 0.51, "slope_cm-1_per_GPa": 2.0, "kinetic_energy_and_motion": "O 95%; stretches Bi–O"}, {"frequency_cm-1": 307, "symmetry": "Ag", "allowed_in": "Raman", "gruneisen_parameter": -0.12, "slope_cm-1_per_GPa": -0.5, "kinetic_energy_and_motion": "O 98%; stretches Bi–O"}, {"frequency_cm-1": 314, "symmetry": "Au", "allowed_in": "infrared", "gruneisen_parameter": 0.95, "slope_cm-1_per_GPa": 4.1, "kinetic_energy_and_motion": "O 62%, Se 36%"}, {"frequency_cm-1": 331, "symmetry": "Eu", "allowed_in": "infrared", "gruneisen_parameter": 0.19, "slope_cm-1_per_GPa": 0.8, "kinetic_energy_and_motion": "O 89%; bends SeO₆ groups"}, {"frequency_cm-1": 361, "symmetry": "Ag", "allowed_in": "Raman", "gruneisen_parameter": 1.02, "slope_cm-1_per_GPa": 5.1, "kinetic_energy_and_motion": "O 99%"}, {"frequency_cm-1": 370, "symmetry": "Eu", "allowed_in": "infrared", "gruneisen_parameter": 0.27, "slope_cm-1_per_GPa": 1.4, "kinetic_energy_and_motion": "Se 56%, O 42%"}, {"frequency_cm-1": 392, "symmetry": "Eg", "allowed_in": "Raman", "gruneisen_parameter": 0.33, "slope_cm-1_per_GPa": 1.8, "kinetic_energy_and_motion": "O 100%; bends SeO₆ groups"}, {"frequency_cm-1": 432, "symmetry": "Ag", "allowed_in": "Raman", "gruneisen_parameter": 0.1, "slope_cm-1_per_GPa": 0.6, "kinetic_energy_and_motion": "O 100%; bends SeO₆ groups"}, {"frequency_cm-1": 458, "symmetry": "Au", "allowed_in": "infrared", "gruneisen_parameter": 0.28, "slope_cm-1_per_GPa": 1.8, "kinetic_energy_and_motion": "O 80%, Se 19%; bends SeO₆ groups"}, {"frequency_cm-1": 464, "symmetry": "Ag", "allowed_in": "Raman", "gruneisen_parameter": 0.35, "slope_cm-1_per_GPa": 2.2, "kinetic_energy_and_motion": "O 98%; stretches Bi–O"}, {"frequency_cm-1": 465, "symmetry": "Eg", "allowed_in": "Raman", "gruneisen_parameter": 0.33, "slope_cm-1_per_GPa": 2.1, "kinetic_energy_and_motion": "O 100%; stretches Se–O antisymmetrically"}, {"frequency_cm-1": 484, "symmetry": "Au", "allowed_in": "infrared", "gruneisen_parameter": -0.04, "slope_cm-1_per_GPa": -0.3, "kinetic_energy_and_motion": "O 99%; stretches Bi–O"}, {"frequency_cm-1": 516, "symmetry": "Eu", "allowed_in": "infrared", "gruneisen_parameter": 0.15, "slope_cm-1_per_GPa": 1.1, "kinetic_energy_and_motion": "O 99%; stretches Bi–O"}, {"frequency_cm-1": 522, "symmetry": "Au", "allowed_in": "infrared", "gruneisen_parameter": 0.48, "slope_cm-1_per_GPa": 3.5, "kinetic_energy_and_motion": "O 96%; stretches Se–O antisymmetrically"}, {"frequency_cm-1": 571, "symmetry": "Eu", "allowed_in": "infrared", "gruneisen_parameter": -0.08, "slope_cm-1_per_GPa": -0.7, "kinetic_energy_and_motion": "O 98%; stretches Bi–O"}, {"frequency_cm-1": 587, "symmetry": "Eg", "allowed_in": "Raman", "gruneisen_parameter": -0.04, "slope_cm-1_per_GPa": -0.3, "kinetic_energy_and_motion": "O 98%; stretches Bi–O"}, {"frequency_cm-1": 667, "symmetry": "Ag", "allowed_in": "Raman", "gruneisen_parameter": 0.04, "slope_cm-1_per_GPa": 0.4, "kinetic_energy_and_motion": "O 99%; stretches Se–O symmetrically"}], "bulk_modulus_GPa": 72, "percent_change_of_axes_for_1_percent_of_volume": {"a": 0.45, "c": 0.09}}, "structure": {"cell": {"a": 10.412, "c": 9.186}, "sites": [["Bi", "18f", 0.0471, 0.2372, 0.6597], ["Se", "3a", 0, 0, 0], ["O", "18f", 0.0363, 0.161, 0.8894], ["O", "18f", 0.0399, 0.203, 0.3922]], "relaxed_in": "r²SCAN", "starting_structure": "a calculated one from the Alexandria database"}, "ground_state": {"method": "r²SCAN", "program": "dft", "energy_above_hull_meV_per_atom": 103, "magnetic_order": "none"}, "notes_on_the_results": {"notes": ["A separate calculation of its harmonic spectrum, by frozen waves, found no imaginary mode at its own wavevectors.", "The remaining notes are on the crystal's structure and ground state.", "Without spin–orbit coupling, a wide gap in r²SCAN of an oxide of Bi is typically within about 10% of the measured edge of absorption."]}, "run_times": {"this_property": ["r²SCAN relaxation in a fixed cell, 5 runs (19 atoms, 144 k-points): from 12 s (1 step) to 38 s (6 steps) on 16 vCPUs (AMD EPYC), summing to 1.9 min.", "r²SCAN DFPT Γ-point phonons with their ground state, 3 runs (19 atoms, 4×4×4 k-mesh): 56 to 85 s each on 16 vCPUs (Intel Xeon), summing to 3.6 min.", "Together these used 87 vCPU-minutes."]}}